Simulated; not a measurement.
{"formula": "Y3ZnGa3Ge2", "space_group": "P-62m", "property": "relaxed structure and formation energy", "method": {"name": "r²SCAN", "program": "dft", "known_error": "On alloys and other crystals with few anions or none in our tests, it missed measured formation enthalpies by 0.05 eV per atom and volumes by 1.5% on average. Its competing phases and elements may have used any of our builds. Put on one zero, their energies agreed within 0.13 meV per atom in nine of ten, but about one magnetic run in fifty ended in another state."}, "notes": ["A learned potential took the relaxation's first steps, and DFT finished it. No distortion of lower symmetry was looked for, except any that an order of spins or orbitals brings, so the crystal may be unstable against one.", "The hull is built from a list of measured and predicted phases of these elements, in the same method. Most of those were relaxed by a learned potential and then loosely by DFT, which in a few left the potential's cell as it was.", "In our tests the cohesive energies of 22 transition metals missed by 0.4 eV per atom on average, and a compound carries its elements' errors in proportion.", "The states at the Fermi level are averaged over about 0.1 eV.", "Our list of phases has no other structure of this formula, so none was compared."], "values": {"formation_energy_eV_per_atom": -0.678, "energy_above_hull_meV_per_atom": 86, "cohesive_energy_eV_per_atom": 4.02, "band_gap_eV": 0.0, "states_at_fermi_level_per_eV_per_atom": 0.31, "unenhanced_sommerfeld_coefficient_mJ_per_K2_per_mol_of_atoms": 0.73, "density_g_per_cm3": 6.34, "volume_Å3_per_atom": 19.98, "magnetic_order": "none", "dimensions_of_bonding": 3, "is_polar": false, "nearest_neighbours_Å": {"Zn–Ga": 2.69, "Ga–Ge": 2.74, "Y–Zn": 2.82}, "neighbours": {"Y": "1 Zn at 2.82 Å, 4 Ge at 2.99 Å and 6 Ga (4 at 3.21 and 2 at 3.27 Å)", "Zn": "6 Ga at 2.69 Å and 3 Y at 2.82 Å", "Ga": "2 Zn at 2.69 Å, 2 Ge at 2.74 Å, 2 Ga at 3.00 Å and 6 Y (4 at 3.21 and 2 at 3.27 Å)", "Ge": "3 Ga at 2.74 Å and 6 Y at 2.99 Å"}, "shortest_distances_of_other_pairs_Å": {"Y–Y": 3.76}, "lowest_mixture_of_other_formulas": [{"formula": "Y2Ga3Ge", "space_group": "Pmm2", "share_of_atoms": 0.667, "formation_energy_eV_per_atom": -0.758, "structure_is_from": "Alexandria"}, {"formula": "YZnGe", "space_group": "P6_3/mmc", "share_of_atoms": 0.333, "formation_energy_eV_per_atom": -0.776, "structure_is_from": "the Materials Project"}], "energy_above_that_mixture_meV_per_atom": 86}, "structure": {"cell": {"a": 7.097, "c": 4.122}, "sites": [["Y", "3f", 0.3979, 0, 0], ["Zn", "1a", 0, 0, 0], ["Ga", "3g", 0.7561, 0, 0.5], ["Ge", "2d", "1/3", "2/3", 0.5]], "relaxed_in": "r²SCAN", "before_relaxation": {"source": "a calculated one from the Alexandria database", "space_group": "P-62m", "cell": {"a": 7.154, "c": 4.14}, "sites": [["Y", "3f", 0.3971, 0, 0], ["Zn", "1a", 0, 0, 0], ["Ga", "3g", 0.7533, 0, 0.5], ["Ge", "2d", "1/3", "2/3", 0.5]]}}, "notes_on_the_results": {"notes": ["The formation energy is relative to hcp Y (ferromagnetic in r²SCAN, unlike the real metal; the moments lower that metal by about 40 meV per Y atom), hcp Zn, α-Ga and diamond Ge.", "No lower state came from starting with parallel spins."]}, "run_times": {"relaxation_and_ground_state": ["The learned potential PET-MAD, first guess at the structure, which DFT may not use (9 atoms): 15 s on 4 vCPUs (AMD EPYC).", "r²SCAN single point, 5 runs (9 atoms): from 11 s (225 k-points, light settings) to 22 s (588 k-points) on 4 vCPUs (AMD EPYC), summing to 90 s.", "r²SCAN relaxation (9 atoms, 243 k-points, 5 steps): 22 s on 4 vCPUs (AMD EPYC).", "r²SCAN single point with band energies (9 atoms, 360 k-points, bands at 134 k-points): 11 s on 16 vCPUs (AMD EPYC).", "Together these used 11 vCPU-minutes."]}}